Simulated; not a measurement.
{"formula": "ScF3", "space_group": "P6/mmm", "property": "Seebeck coefficient against doping and temperature", "of": {"carriers": "electrons"}, "method": {"name": "Boltzmann equation at a constant relaxation time, on HSE06's bands with spin–orbit coupling, as our own script fitted them to its levels and r²SCAN's", "program": "The DFT code and BoltzTraP2 26.3.1", "known_error": "In our only tests with gaps over 1 eV in r²SCAN, on three oxides and TiCoSb, whose gaps reach 2.2 eV, it fell short of all 14 measured coefficients, typically by a third."}, "notes": ["BoltzTraP2 interpolated the bands from 90 k-points that symmetry leaves distinct, and misses further points near the edges by about 2 meV.", "Each mass is that of one parabolic band with as many electrons and the same conductivity or Seebeck coefficient.", "The values without an axis are for grains of all orientations side by side.", "While one sign of carrier conducts, the coefficient depends on how the relaxation time changes with energy, and not on its length. The second set of values has scattering in proportion to the density of states, which in doped crystals missed measurements by more, nearly always falling short, and sometimes had the wrong sign.", "Doping only moves the Fermi level in the static crystal's bands, which is crude at 10²¹ per cm³. Phonon drag and polarons are left out, and whether the crystal can be so doped or so heated isn't calculated.", "The remaining notes are on the crystal's structure and ground state.", "A real form can lie above another if it is made at high pressure or temperature. DFT can also misrank two forms, as r²SCAN puts rutile above anatase, and hcp Co above bcc.", "The gap of a halide in r²SCAN is typically 25 to 35% too narrow, by our tests."], "caution": "Some of these results are doubtful; see the notes after them.", "values": {"net_doping_per_cm3": [1e+18, 1e+19, 1e+20, 1e+21], "seebeck_coefficient_microvolt_per_K": {"300 K": [-696, -498, -303, -120], "600 K": [-770, -572, -374, -180], "900 K": [-809, -610, -412, -215]}, "seebeck_coefficient_with_scattering_by_density_of_states_microvolt_per_K": {"300 K": [-613, -417, -237, -104], "600 K": [-736, -538, -342, -162], "900 K": [-781, -583, -386, -192]}, "seebeck_coefficient_by_axis_microvolt_per_K": {"a": {"300 K": [-699, -501, -307, -126], "600 K": [-776, -578, -380, -186], "900 K": [-816, -617, -419, -222]}, "c": {"300 K": [-695, -497, -301, -117], "600 K": [-767, -569, -371, -177], "900 K": [-804, -606, -408, -211]}}, "conductivity_over_relaxation_time_1e18_per_ohm_m_s": {"300 K": [0.013, 0.13, 1.3, 13], "600 K": [0.013, 0.13, 1.3, 13], "900 K": [0.012, 0.12, 1.2, 12]}, "conductivity_over_relaxation_time_by_axis_1e18_per_ohm_m_s": {"a": {"300 K": [0.0069, 0.069, 0.69, 7.0], "600 K": [0.007, 0.07, 0.7, 7.0], "900 K": [0.0069, 0.069, 0.69, 6.8]}, "c": {"300 K": [0.026, 0.26, 2.6, 25], "600 K": [0.025, 0.25, 2.5, 24], "900 K": [0.023, 0.23, 2.3, 22]}}, "fermi_level_above_the_conduction_band_bottom_eV": {"300 K": [-0.13, -0.07, -0.01, 0.08], "600 K": [-0.33, -0.21, -0.09, 0.05], "900 K": [-0.54, -0.37, -0.19, 0.01]}, "conductivity_mass_in_electron_masses": {"300 K": [2.1, 2.1, 2.1, 2.2], "600 K": [2.2, 2.2, 2.2, 2.2], "900 K": [2.3, 2.3, 2.3, 2.3]}, "seebeck_mass_in_electron_masses": {"300 K": [4.8, 4.8, 4.8, 4.5], "600 K": [4.3, 4.3, 4.3, 4.0], "900 K": [3.8, 3.8, 3.8, 3.6]}, "highest_power_factor_over_relaxation_time_1e10_W_per_m_K2_s": {"300 K": 20, "600 K": 41, "900 K": 56}, "doping_at_that_power_factor_per_cm3": {"300 K": 6e+20, "600 K": 1e+21, "900 K": 1e+21}, "seebeck_coefficient_at_that_power_factor_microvolt_per_K": {"300 K": -155, "600 K": -180, "900 K": -215}, "gap_of_these_bands_eV": 8.79}, "structure": {"cell": {"a": 7.832, "c": 4.031}, "sites": [["Sc", "3f", 0.5, 0, 0], ["F", "3g", 0.5, 0, 0.5], ["F", "6l", 0.2141, 0.4282, 0]], "relaxed_in": "r²SCAN", "starting_structure": "a measured one from the Crystallography Open Database"}, "ground_state": {"method": "r²SCAN", "program": "dft", "energy_above_hull_meV_per_atom": 9, "magnetic_order": "none"}, "notes_on_the_results": {"notes": ["The bands are r²SCAN's, corrected by a fit to HSE06's own levels at 39 k-points. Near the edges the fit misses a point that is left out of it by about 2 meV, on average.", "The bands have a gap of 8.79 eV, against a gap of 6.99 eV in r²SCAN with spin–orbit coupling.", "Within 0.3 eV of their bottom, the conduction bands have minima at Γ (one valley) and at Γ (one valley, shared by 2 bands, 0.05 eV higher).", "The highest power factor is sought among the dopings of 10¹⁷ to 10²¹ per cm³ that give the coefficient the carriers' own sign, and leave the Fermi level within 0.5 eV of the gap. At 600 and 900 K it is still rising at one of those limits.", "The remaining notes are on the crystal's structure and ground state.", "The crystal lies 9 meV per atom above another structure of this formula, a measured one (COD 4127282) in space group Pm-3m."]}, "run_times": {"this_property": ["r²SCAN+SOC single point with band energies, 4 runs (12 atoms, 54 k-points): from 7 s (bands at 9 k-points) to 17 s (bands at 84 k-points) on 16 vCPUs (AMD EPYC), summing to 47 s.", "Gaussian-process model of a hybrid's correction to the bands, 3 runs: 1 to 2 s each on 4 vCPUs (AMD EPYC), summing to 4 s.", "HSE06+SOC single point with band energies, 2 runs (12 atoms, 36 k-points, light settings): 1.7 min (bands at 12 k-points) and 2.1 min (bands at 18 k-points) on 16 vCPUs (AMD EPYC).", "BoltzTraP2, band interpolation and Boltzmann transport (12 atoms, 25 bands, 90 irreducible k-points): 9 s on 4 vCPUs (AMD EPYC).", "BoltzTraP2, band interpolation and search for valleys (12 atoms, 25 bands, 90 irreducible k-points): 3 s on 4 vCPUs (AMD EPYC).", "Together these used 75 vCPU-minutes."]}}